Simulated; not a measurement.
{"formula": "Y3FeIn3Ge2", "space_group": "P-62m", "property": "plasma frequency and Fermi velocity", "method": {"name": "r²SCAN", "program": "The DFT code and BoltzTraP2 26.3.1", "known_error": "In our tests on 28 metals, its plasma frequencies missed the measured ones by 13% in the median and were mostly too high, most of all in the magnets Fe and FeSn, at 1.7 and 2.6 times the measured."}, "notes": ["BoltzTraP2 interpolated the bands from 126 irreducible k-points. The sums over the Fermi surface are at 300 K, without spin–orbit coupling. The plasma frequency is Drude's, unscreened. All electrons are taken to have one mean free path λ, which isn't calculated. Correlations that make electrons heavier are left out.", "These are the figures of the magnetic order that is given, and can change much with that order.", "The remaining notes are on the crystal's structure and ground state.", "r²SCAN puts the magnetic metals Cr, Fe and Co too low in energy beside many of their compounds, so one that has been made can seem unstable, most of all where that element is among its competing phases.", "r²SCAN can give a metal moments that are too large, or that the real one lacks, and can choose the wrong order."], "values": {"plasma_frequency_eV": 1.11, "rms_fermi_velocity_1e5_m_per_s": 1.83, "resistivity_times_mean_free_path_1e-16_ohm_m2": 84.4, "lowest_plasma_frequency_eV": 0.97, "highest_plasma_frequency_eV": 1.36, "resistivity_times_mean_free_path_along_best_axis_1e-16_ohm_m2": 58.2, "resistivity_times_mean_free_path_along_worst_axis_1e-16_ohm_m2": 109}, "structure": {"cell": {"a": 7.337, "c": 4.237}, "sites": [["Y", "3f", 0.406, 0, 0], ["Fe", "1a", 0, 0, 0], ["In", "3g", 0.7604, 0, 0.5], ["Ge", "2d", "1/3", "2/3", 0.5]], "relaxed_in": "r²SCAN", "starting_structure": "a calculated one from the Alexandria database"}, "ground_state": {"method": "r²SCAN", "program": "dft", "energy_above_hull_meV_per_atom": 70, "magnetic_order": "antiferromagnetic"}, "notes_on_the_results": {"notes": ["The plasma frequency is 0.97 eV in the ab plane and 1.36 along c, with a root mean square of 1.11. On their own k-mesh, these sums have 0.31 states per eV and atom at the Fermi level.", "The resistivity times λ is 109 × 10⁻¹⁶ Ω m² in the ab plane and 58.2 along c, with a harmonic mean of 84.4."]}, "run_times": {"this_property": ["r²SCAN single point with band energies, 5 runs (18 atoms, 294 k-points, spin-polarised): from 46 s (bands at 32 k-points) to 3.2 min (bands at 320 k-points) on 16 vCPUs (AMD EPYC), summing to 8.4 min.", "BoltzTraP2, band interpolation and Boltzmann transport, 3 runs (18 atoms, 20 bands): from 3 s (32 irreducible k-points) to 5 s (126 irreducible k-points) on 4 vCPUs (AMD EPYC), summing to 12 s.", "Together these used 2.3 vCPU-hours."]}}